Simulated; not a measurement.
{"material": "amorphous Hf₀.₉Y₀.₁O₁.₉₅ on GaN", "family": "amorphous insulators on GaN and silicon carbide", "design": {"channel": "GaN", "host": "Hf", "guest": "Y", "share": 0.1, "nitrogen": 0}, "what": "one periodic stack of amorphous Hf₀.₉Y₀.₁O₁.₉₅ and GaN(0001), with two interfaces", "formula": "Ga120Hf32Y4H18N120O79", "method": "Quenched from the melt with the learned potential PET-MAD, and partly relaxed in r²SCAN with the channel's inner planes held. The barriers use this stack's line-up, HSE06 edges for the channel, and dielectric-dependent PBE0 edges for the vibrating glass. The channel is two mirrored halves, whose backs are capped with hydrogen and face each other across a gap.", "check_against_measurements": {"summary": "Barriers for holes were compared with 18 photoemission values from three groups, mostly of simple oxides on GaN. A change of insulator within one group's values was 0.63 eV off, against 1.03 eV for predicting no change, but among the metal oxides alone it was hardly better than predicting no change. Barriers for electrons failed the same check (1.6 eV off, no better than no change), and oxynitrides, the interface's own dipole and the other properties are unchecked.", "properties": {"barrier for holes": {"bar": "missed, with an error in a change of 0.63 eV, where 0.5 was allowed and predicting no change gives 1.03", "least_change_taken_as_resolved": "0.65 eV"}}, "failed": {"barrier for electrons": "an error in a change of 1.63 eV, against a bar of 0.50 and 1.60 for predicting no change"}}, "caveats": ["The hybrid's gaps of these glasses can miss those of real films by about 2 eV either way. Silica's is 9.9 eV against a measured 8.9 (Afanas'ev and Stesmans, 2000), and MgO's barriers on GaN are 2.3 eV for holes and 0.1 for electrons, against a measured 1.2 and 2.8 (Supardan and colleagues, 2019)."], "caution": "Some of these results are doubtful; see the notes after them.", "against_photoemission": "This very pair wasn't compared. In the check's HfO₂ on GaN, the barrier for holes is 0.31 eV above the median of 2 series of measurements (whose values span 1.3 eV). This design may miss by another amount.", "quench_ps": 13.8, "barriers_ev": {"electrons": 1.643, "holes": 1.367}, "r2scan_gap_at_one_k_point_ev": 2.252, "largest_force_left_ev_angstrom": 0.088, "structure_from_learned_potential": {"lattice_angstrom": [[9.567, 5.524, 0.0], [-9.567, 5.524, 0.0], [0.0, 0.0, 44.715]], "sites_fractional": [["Ga", 0.996, 0.4948, 0.6245], ["Ga", 0.1643, 0.8214, 0.6294], ["Ga", 0.9949, 0.9914, 0.63], ["Ga", 0.165, 0.3251, 0.6301], ["Ga", 0.3319, 0.6589, 0.6259], ["Ga", 0.3295, 0.1587, 0.6287], ["Ga", 0.4952, 0.4908, 0.6287], ["Ga", 0.6631, 0.827, 0.6271], ["Ga", 0.495, 0.9901, 0.625], ["Ga", 0.6659, 0.3324, 0.6234], ["Ga", 0.8308, 0.6666, 0.6249], ["Ga", 0.8322, 0.1622, 0.6285], ["N", 0.1661, 0.6609, 0.6124], ["N", 0.3272, 0.992, 0.6136], ["N", 0.1622, 0.1584, 0.6145], ["N", 0.3288, 0.4907, 0.6137], ["N", 0.4978, 0.8251, 0.6119], ["N", 0.494, 0.325, 0.6126], ["N", 0.6596, 0.659, 0.613], ["N", 0.831, 0.9943, 0.6139], ["N", 0.6653, 0.1614, 0.6132], ["N", 0.8324, 0.5002, 0.611], ["N", 0.0021, 0.8304, 0.6136], ["N", 0.0003, 0.3283, 0.6137], ["Ga", 0.1671, 0.6671, 0.569], ["Ga", 0.3318, 0.9992, 0.5697], ["Ga", 0.1659, 0.1655, 0.5704], ["Ga", 0.3324, 0.498, 0.5699], ["Ga", 0.5, 0.832, 0.5687], ["Ga", 0.4982, 0.3323, 0.5692], ["Ga", 0.665, 0.6654, 0.5694], ["Ga", 0.8336, 0.9993, 0.57], ["Ga", 0.6672, 0.1657, 0.5692], ["Ga", 0.8336, 0.5007, 0.5681], ["Ga", 0.0013, 0.8341, 0.5698], ["Ga", 0.0008, 0.3321, 0.5697], ["N", 0.0, 0.5, 0.5551], ["N", 0.1667, 0.8333, 0.5551], ["N", 0.0, 0.0, 0.5551], ["N", 0.1667, 0.3333, 0.5551], ["N", 0.3333, 0.6667, 0.5551], ["N", 0.3333, 0.1667, 0.5551], ["N", 0.5, 0.5, 0.5551], ["N", 0.6667, 0.8333, 0.5551], ["N", 0.5, 0.0, 0.5551], ["N", 0.6667, 0.3333, 0.5551], ["N", 0.8333, 0.6667, 0.5551], ["N", 0.8333, 0.1667, 0.5551], ["Ga", 0.0, 0.5, 0.5113], ["Ga", 0.1667, 0.8333, 0.5113], ["Ga", 0.0, 0.0, 0.5113], ["Ga", 0.1667, 0.3333, 0.5113], ["Ga", 0.3333, 0.6667, 0.5113], ["Ga", 0.3333, 0.1667, 0.5113], ["Ga", 0.5, 0.5, 0.5113], ["Ga", 0.6667, 0.8333, 0.5113], ["Ga", 0.5, 0.0, 0.5113], ["Ga", 0.6667, 0.3333, 0.5113], ["Ga", 0.8333, 0.6667, 0.5113], ["Ga", 0.8333, 0.1667, 0.5113], ["N", 0.1667, 0.6667, 0.497], ["N", 0.3333, 1.0, 0.497], ["N", 0.1667, 0.1667, 0.497], ["N", 0.3333, 0.5, 0.497], ["N", 0.5, 0.8333, 0.497], ["N", 0.5, 0.3333, 0.497], ["N", 0.6667, 0.6667, 0.497], ["N", 0.8333, 1.0, 0.497], ["N", 0.6667, 0.1667, 0.497], ["N", 0.8333, 0.5, 0.497], ["N", 0.0, 0.8333, 0.497], ["N", 1.0, 0.3333, 0.497], ["Ga", 0.1667, 0.6667, 0.4532], ["Ga", 0.3333, 1.0, 0.4532], ["Ga", 0.1667, 0.1667, 0.4532], ["Ga", 0.3333, 0.5, 0.4532], ["Ga", 0.5, 0.8333, 0.4532], ["Ga", 0.5, 0.3333, 0.4532], ["Ga", 0.6667, 0.6667, 0.4532], ["Ga", 0.8333, 1.0, 0.4532], ["Ga", 0.6667, 0.1667, 0.4532], ["Ga", 0.8333, 0.5, 0.4532], ["Ga", 0.0, 0.8333, 0.4532], ["Ga", 1.0, 0.3333, 0.4532], ["N", 0.0, 0.5, 0.4389], ["N", 0.1667, 0.8333, 0.4389], ["N", 0.0, 0.0, 0.4389], ["N", 0.1667, 0.3333, 0.4389], ["N", 0.3333, 0.6667, 0.4389], ["N", 0.3333, 0.1667, 0.4389], ["N", 0.5, 0.5, 0.4389], ["N", 0.6667, 0.8333, 0.4389], ["N", 0.5, 0.0, 0.4389], ["N", 0.6667, 0.3333, 0.4389], ["N", 0.8333, 0.6667, 0.4389], ["N", 0.8333, 0.1667, 0.4389], ["Ga", 0.0, 0.5, 0.3951], ["Ga", 0.1667, 0.8333, 0.3951], ["Ga", 0.0, 0.0, 0.3951], ["Ga", 0.1667, 0.3333, 0.3951], ["Ga", 0.3333, 0.6667, 0.3951], ["Ga", 0.3333, 0.1667, 0.3951], ["Ga", 0.5, 0.5, 0.3951], ["Ga", 0.6667, 0.8333, 0.3951], ["Ga", 0.5, 0.0, 0.3951], ["Ga", 0.6667, 0.3333, 0.3951], ["Ga", 0.8333, 0.6667, 0.3951], ["Ga", 0.8333, 0.1667, 0.3951], ["N", 0.1667, 0.6667, 0.3808], ["N", 0.3333, 1.0, 0.3808], ["N", 0.1667, 0.1667, 0.3808], ["N", 0.3333, 0.5, 0.3808], ["N", 0.5, 0.8333, 0.3808], ["N", 0.5, 0.3333, 0.3808], ["N", 0.6667, 0.6667, 0.3808], ["N", 0.8333, 1.0, 0.3808], ["N", 0.6667, 0.1667, 0.3808], ["N", 0.8333, 0.5, 0.3808], ["N", 0.0, 0.8333, 0.3808], ["N", 1.0, 0.3333, 0.3808], ["H", 0.3333, 1.0, 0.358], ["H", 0.1667, 0.1667, 0.358], ["H", 0.3333, 0.5, 0.358], ["H", 0.5, 0.8333, 0.358], ["H", 0.6667, 0.6667, 0.358], ["H", 0.6667, 0.1667, 0.358], ["H", 0.8333, 0.5, 0.358], ["H", 0.0, 0.8333, 0.358], ["H", 1.0, 0.3333, 0.358], ["Ga", 0.006, 0.5042, 0.0026], ["Ga", 0.1664, 0.8378, 0.9979], ["Ga", 0.0039, 0.0072, 0.9985], ["Ga", 0.1687, 0.3414, 0.9981], ["Ga", 0.3365, 0.6709, 0.0003], ["Ga", 0.3376, 0.1697, 0.9996], ["Ga", 0.4995, 0.5009, 0.0003], ["Ga", 0.6676, 0.8325, 0.9992], ["Ga", 0.4975, 0.999, 0.0022], ["Ga", 0.665, 0.3327, 0.0007], ["Ga", 0.8315, 0.666, 0.0002], ["Ga", 0.8305, 0.1683, 0.9998], ["N", 0.1714, 0.6751, 0.0145], ["N", 0.3312, 0.0009, 0.0147], ["N", 0.171, 0.1738, 0.013], ["N", 0.3331, 0.5029, 0.0141], ["N", 0.5032, 0.8348, 0.0146], ["N", 0.5006, 0.3352, 0.0146], ["N", 0.6666, 0.6678, 0.0148], ["N", 0.8342, 0.0008, 0.013], ["N", 0.6651, 0.1666, 0.0149], ["N", 0.8342, 0.4996, 0.0143], ["N", 0.9987, 0.8366, 0.0129], ["N", 0.0001, 0.3337, 0.0147], ["Ga", 0.1681, 0.6689, 0.0581], ["Ga", 0.3324, 0.9998, 0.0581], ["Ga", 0.1674, 0.168, 0.0572], ["Ga", 0.3329, 0.4999, 0.0578], ["Ga", 0.5008, 0.8332, 0.0582], ["Ga", 0.4999, 0.3334, 0.0581], ["Ga", 0.6667, 0.667, 0.058], ["Ga", 0.8336, 0.9997, 0.0573], ["Ga", 0.667, 0.1669, 0.0583], ["Ga", 0.8332, 0.4999, 0.0581], ["Ga", 0.0002, 0.8341, 0.0572], ["Ga", 0.0003, 0.3329, 0.0581], ["N", 0.0, 0.5, 0.0724], ["N", 0.1667, 0.8333, 0.0724], ["N", 0.0, 0.0, 0.0724], ["N", 0.1667, 0.3333, 0.0724], ["N", 0.3333, 0.6667, 0.0724], ["N", 0.3333, 0.1667, 0.0724], ["N", 0.5, 0.5, 0.0724], ["N", 0.6667, 0.8333, 0.0724], ["N", 0.5, 0.0, 0.0724], ["N", 0.6667, 0.3333, 0.0724], ["N", 0.8333, 0.6667, 0.0724], ["N", 0.8333, 0.1667, 0.0724], ["Ga", 0.0, 0.5, 0.1162], ["Ga", 0.1667, 0.8333, 0.1162], ["Ga", 0.0, 0.0, 0.1162], ["Ga", 0.1667, 0.3333, 0.1162], ["Ga", 0.3333, 0.6667, 0.1162], ["Ga", 0.3333, 0.1667, 0.1162], ["Ga", 0.5, 0.5, 0.1162], ["Ga", 0.6667, 0.8333, 0.1162], ["Ga", 0.5, 0.0, 0.1162], ["Ga", 0.6667, 0.3333, 0.1162], ["Ga", 0.8333, 0.6667, 0.1162], ["Ga", 0.8333, 0.1667, 0.1162], ["N", 0.1667, 0.6667, 0.1305], ["N", 0.3333, 1.0, 0.1305], ["N", 0.1667, 0.1667, 0.1305], ["N", 0.3333, 0.5, 0.1305], ["N", 0.5, 0.8333, 0.1305], ["N", 0.5, 0.3333, 0.1305], ["N", 0.6667, 0.6667, 0.1305], ["N", 0.8333, 1.0, 0.1305], ["N", 0.6667, 0.1667, 0.1305], ["N", 0.8333, 0.5, 0.1305], ["N", 0.0, 0.8333, 0.1305], ["N", 1.0, 0.3333, 0.1305], ["Ga", 0.1667, 0.6667, 0.1742], ["Ga", 0.3333, 1.0, 0.1742], ["Ga", 0.1667, 0.1667, 0.1742], ["Ga", 0.3333, 0.5, 0.1742], ["Ga", 0.5, 0.8333, 0.1742], ["Ga", 0.5, 0.3333, 0.1742], ["Ga", 0.6667, 0.6667, 0.1742], ["Ga", 0.8333, 1.0, 0.1742], ["Ga", 0.6667, 0.1667, 0.1742], ["Ga", 0.8333, 0.5, 0.1742], ["Ga", 0.0, 0.8333, 0.1742], ["Ga", 1.0, 0.3333, 0.1742], ["N", 0.0, 0.5, 0.1886], ["N", 0.1667, 0.8333, 0.1886], ["N", 0.0, 0.0, 0.1886], ["N", 0.1667, 0.3333, 0.1886], ["N", 0.3333, 0.6667, 0.1886], ["N", 0.3333, 0.1667, 0.1886], ["N", 0.5, 0.5, 0.1886], ["N", 0.6667, 0.8333, 0.1886], ["N", 0.5, 0.0, 0.1886], ["N", 0.6667, 0.3333, 0.1886], ["N", 0.8333, 0.6667, 0.1886], ["N", 0.8333, 0.1667, 0.1886], ["Ga", 0.0, 0.5, 0.2323], ["Ga", 0.1667, 0.8333, 0.2323], ["Ga", 0.0, 0.0, 0.2323], ["Ga", 0.1667, 0.3333, 0.2323], ["Ga", 0.3333, 0.6667, 0.2323], ["Ga", 0.3333, 0.1667, 0.2323], ["Ga", 0.5, 0.5, 0.2323], ["Ga", 0.6667, 0.8333, 0.2323], ["Ga", 0.5, 0.0, 0.2323], ["Ga", 0.6667, 0.3333, 0.2323], ["Ga", 0.8333, 0.6667, 0.2323], ["Ga", 0.8333, 0.1667, 0.2323], ["N", 0.1667, 0.6667, 0.2466], ["N", 0.3333, 1.0, 0.2466], ["N", 0.1667, 0.1667, 0.2466], ["N", 0.3333, 0.5, 0.2466], ["N", 0.5, 0.8333, 0.2466], ["N", 0.5, 0.3333, 0.2466], ["N", 0.6667, 0.6667, 0.2466], ["N", 0.8333, 1.0, 0.2466], ["N", 0.6667, 0.1667, 0.2466], ["N", 0.8333, 0.5, 0.2466], ["N", 0.0, 0.8333, 0.2466], ["N", 1.0, 0.3333, 0.2466], ["H", 0.3333, 1.0, 0.2695], ["H", 0.1667, 0.1667, 0.2695], ["H", 0.3333, 0.5, 0.2695], ["H", 0.5, 0.8333, 0.2695], ["H", 0.6667, 0.6667, 0.2695], ["H", 0.6667, 0.1667, 0.2695], ["H", 0.8333, 0.5, 0.2695], ["H", 0.0, 0.8333, 0.2695], ["H", 1.0, 0.3333, 0.2695], ["O", 0.6972, 0.3046, 0.8998], ["Hf", 0.9729, 0.6989, 0.7595], ["Hf", 0.9908, 0.9969, 0.7551], ["O", 0.109, 0.1871, 0.8986], ["Hf", 0.2098, 0.2237, 0.8197], ["O", 0.6329, 0.551, 0.7817], ["O", 0.1461, 0.0578, 0.8483], ["O", 0.9632, 0.8366, 0.7259], ["O", 0.9147, 0.8093, 0.7857], ["O", 0.8801, 0.8051, 0.8524], ["O", 0.5853, 0.0319, 0.9103], ["O", 0.7765, 0.9504, 0.8336], ["O", 0.8405, 0.274, 0.8405], ["O", 0.0218, 0.9073, 0.901], ["O", 0.3274, 0.1451, 0.671], ["Hf", 0.2688, 0.705, 0.8619], ["O", 0.4855, 0.9684, 0.6656], ["O", 0.3124, 0.7445, 0.721], ["Hf", 0.1789, 0.0176, 0.9329], ["O", 0.177, 0.8221, 0.861], ["O", 0.0713, 0.4066, 0.7145], ["O", 0.5359, 0.4692, 0.8992], ["O", 0.7442, 0.601, 0.7198], ["Hf", 0.5045, 0.8419, 0.9315], ["Hf", 0.8268, 0.5173, 0.6884], ["O", 0.4682, 0.2582, 0.7188], ["O", 0.4434, 0.4634, 0.7336], ["Y", 0.1522, 0.9579, 0.697], ["Hf", 0.1108, 0.3479, 0.8739], ["Hf", 0.676, 0.4507, 0.8731], ["O", 0.8483, 0.1885, 0.737], ["O", 0.0716, 0.1536, 0.786], ["Hf", 0.4497, 0.5718, 0.7704], ["O", 0.0533, 0.6209, 0.9046], ["O", 0.1144, 0.515, 0.8453], ["Y", 0.8498, 0.4795, 0.9355], ["O", 0.0381, 0.0563, 0.9567], ["Hf", 0.882, 0.1442, 0.8065], ["O", 0.3538, 0.1567, 0.9581], ["Hf", 0.6812, 0.9864, 0.7502], ["O", 0.3309, 0.7671, 0.9054], ["Hf", 0.4585, 0.5628, 0.8724], ["O", 0.3526, 0.0835, 0.9037], ["O", 0.8321, 0.17, 0.9589], ["O", 0.8196, 0.6736, 0.6666], ["Hf", 0.9519, 0.4763, 0.8179], ["O", 0.0304, 0.5318, 0.9617], ["Hf", 0.985, 0.1917, 0.6998], ["O", 0.4999, 0.5026, 0.9596], ["Hf", 0.4894, 0.8235, 0.6943], ["O", 0.8055, 0.6367, 0.9596], ["O", 0.1586, 0.7922, 0.6713], ["Hf", 0.7538, 0.7528, 0.8155], ["O", 0.5525, 0.027, 0.8507], ["O", 0.6121, 0.5611, 0.8418], ["O", 0.5751, 0.0085, 0.717], ["O", 0.688, 0.0817, 0.7929], ["Hf", 0.5248, 0.3621, 0.8098], ["O", 0.7442, 0.3552, 0.7205], ["O", 0.9854, 0.511, 0.6656], ["O", 0.8564, 0.9884, 0.7203], ["Hf", 0.7801, 0.7934, 0.6997], ["Hf", 0.6171, 0.4194, 0.7449], ["O", 0.6584, 0.3165, 0.9589], ["Hf", 0.9206, 0.3868, 0.7458], ["O", 0.8439, 0.4909, 0.7726], ["O", 0.6835, 0.3559, 0.6642], ["O", 0.8636, 0.5496, 0.8482], ["O", 0.9792, 0.9661, 0.6715], ["Hf", 0.5179, 0.1508, 0.9341], ["O", 0.0097, 0.3682, 0.9098], ["Y", 0.5654, 0.1691, 0.6918], ["O", 0.5806, 0.7425, 0.7982], ["Hf", 0.1775, 0.5693, 0.9302], ["O", 0.4534, 0.7206, 0.8496], ["O", 0.6483, 0.8129, 0.669], ["O", 0.1644, 0.2957, 0.6719], ["O", 0.5783, 0.2865, 0.7774], ["Y", 0.3478, 0.0494, 0.8534], ["Hf", 0.9841, 0.7288, 0.8795], ["O", 0.3286, 0.6566, 0.6679], ["O", 0.1522, 0.3652, 0.9567], ["O", 0.6488, 0.808, 0.9573], ["Hf", 0.9933, 0.2006, 0.9355], ["O", 0.0797, 0.6526, 0.7922], ["Hf", 0.2811, 0.7685, 0.7728], ["O", 0.9941, 0.5903, 0.722], ["O", 0.367, 0.4004, 0.7961], ["O", 0.2708, 0.5281, 0.8921], ["O", 0.9673, 0.3436, 0.7876], ["O", 0.2956, 0.378, 0.8529], ["Hf", 0.5478, 0.8986, 0.817], ["O", 0.136, 0.1408, 0.7222], ["O", 0.4892, 0.9892, 0.9607], ["O", 0.4657, 0.4541, 0.6687], ["Hf", 0.7171, 0.1506, 0.8761], ["O", 0.0245, 0.1956, 0.8414], ["O", 0.2839, 0.5912, 0.7708], ["Hf", 0.1587, 0.6105, 0.694], ["O", 0.3425, 0.6851, 0.9584], ["O", 0.4884, 0.8836, 0.7712], ["Hf", 0.3441, 0.3222, 0.698], ["O", 0.8482, 0.0883, 0.8915], ["O", 0.5571, 0.2852, 0.8483], ["Hf", 0.6454, 0.633, 0.9349], ["O", 0.3501, 0.1662, 0.8124], ["O", 0.5613, 0.7182, 0.9049], ["O", 0.6075, 0.7828, 0.7267], ["O", 0.1746, 0.8539, 0.7521], ["O", 0.3373, 0.8277, 0.8184], ["O", 0.8249, 0.9721, 0.7768], ["Hf", 0.963, 0.0091, 0.869], ["O", 0.799, 0.6077, 0.9036], ["O", 0.1582, 0.8656, 0.9571], ["O", 0.8513, 0.1711, 0.6692]]}, "structure_after_r2scan": {"lattice_angstrom": [[9.567, 5.524, 0.0], [-9.567, 5.524, 0.0], [0.0, 0.0, 44.715]], "sites_fractional": [["Ga", 0.9965, 0.4953, 0.6247], ["Ga", 0.1637, 0.822, 0.6295], ["Ga", 0.9948, 0.9913, 0.6307], ["Ga", 0.1645, 0.3249, 0.6301], ["Ga", 0.3321, 0.6591, 0.6262], ["Ga", 0.3287, 0.1583, 0.629], ["Ga", 0.4944, 0.4901, 0.6288], ["Ga", 0.663, 0.8272, 0.6276], ["Ga", 0.4945, 0.9904, 0.6254], ["Ga", 0.6659, 0.3329, 0.6238], ["Ga", 0.8309, 0.6669, 0.6251], ["Ga", 0.8324, 0.1624, 0.6291], ["N", 0.1665, 0.6615, 0.6126], ["N", 0.3271, 0.992, 0.6137], ["N", 0.1617, 0.1583, 0.6147], ["N", 0.3285, 0.4908, 0.6137], ["N", 0.498, 0.8258, 0.6123], ["N", 0.4939, 0.3246, 0.6128], ["N", 0.6595, 0.6593, 0.6132], ["N", 0.831, 0.9945, 0.6144], ["N", 0.6653, 0.1618, 0.6135], ["N", 0.8327, 0.5006, 0.6113], ["N", 0.0018, 0.8309, 0.6137], ["N", 0.9997, 0.3282, 0.6139], ["Ga", 0.1672, 0.6672, 0.5692], ["Ga", 0.3317, 0.9992, 0.5699], ["Ga", 0.1657, 0.1654, 0.5706], ["Ga", 0.3323, 0.4981, 0.5699], ["Ga", 0.5001, 0.8321, 0.569], ["Ga", 0.4981, 0.3321, 0.5694], ["Ga", 0.6649, 0.6655, 0.5695], ["Ga", 0.8337, 0.9994, 0.5703], ["Ga", 0.6672, 0.1657, 0.5695], ["Ga", 0.8336, 0.5008, 0.5682], ["Ga", 0.0014, 0.8344, 0.5699], ["Ga", 0.0007, 0.3321, 0.5699], ["N", 0.0, 0.5, 0.5551], ["N", 0.1667, 0.8333, 0.5551], ["N", 0.0, 0.0, 0.5551], ["N", 0.1667, 0.3333, 0.5551], ["N", 0.3333, 0.6667, 0.5551], ["N", 0.3333, 0.1667, 0.5551], ["N", 0.5, 0.5, 0.5551], ["N", 0.6667, 0.8333, 0.5551], ["N", 0.5, 0.0, 0.5551], ["N", 0.6667, 0.3333, 0.5551], ["N", 0.8333, 0.6667, 0.5551], ["N", 0.8333, 0.1667, 0.5551], ["Ga", 0.0, 0.5, 0.5113], ["Ga", 0.1667, 0.8333, 0.5113], ["Ga", 0.0, 0.0, 0.5113], ["Ga", 0.1667, 0.3333, 0.5113], ["Ga", 0.3333, 0.6667, 0.5113], ["Ga", 0.3333, 0.1667, 0.5113], ["Ga", 0.5, 0.5, 0.5113], ["Ga", 0.6667, 0.8333, 0.5113], ["Ga", 0.5, 0.0, 0.5113], ["Ga", 0.6667, 0.3333, 0.5113], ["Ga", 0.8333, 0.6667, 0.5113], ["Ga", 0.8333, 0.1667, 0.5113], ["N", 0.1667, 0.6667, 0.497], ["N", 0.3333, 1.0, 0.497], ["N", 0.1667, 0.1667, 0.497], ["N", 0.3333, 0.5, 0.497], ["N", 0.5, 0.8333, 0.497], ["N", 0.5, 0.3333, 0.497], ["N", 0.6667, 0.6667, 0.497], ["N", 0.8333, 1.0, 0.497], ["N", 0.6667, 0.1667, 0.497], ["N", 0.8333, 0.5, 0.497], ["N", 0.0, 0.8333, 0.497], ["N", 1.0, 0.3333, 0.497], ["Ga", 0.1667, 0.6667, 0.4532], ["Ga", 0.3333, 1.0, 0.4532], ["Ga", 0.1667, 0.1667, 0.4532], ["Ga", 0.3333, 0.5, 0.4532], ["Ga", 0.5, 0.8333, 0.4532], ["Ga", 0.5, 0.3333, 0.4532], ["Ga", 0.6667, 0.6667, 0.4532], ["Ga", 0.8333, 1.0, 0.4532], ["Ga", 0.6667, 0.1667, 0.4532], ["Ga", 0.8333, 0.5, 0.4532], ["Ga", 0.0, 0.8333, 0.4532], ["Ga", 1.0, 0.3333, 0.4532], ["N", 0.0, 0.5, 0.4389], ["N", 0.1667, 0.8333, 0.4389], ["N", 0.0, 0.0, 0.4389], ["N", 0.1667, 0.3333, 0.4389], ["N", 0.3333, 0.6667, 0.4389], ["N", 0.3333, 0.1667, 0.4389], ["N", 0.5, 0.5, 0.4389], ["N", 0.6667, 0.8333, 0.4389], ["N", 0.5, 0.0, 0.4389], ["N", 0.6667, 0.3333, 0.4389], ["N", 0.8333, 0.6667, 0.4389], ["N", 0.8333, 0.1667, 0.4389], ["Ga", 0.0, 0.5, 0.3951], ["Ga", 0.1667, 0.8333, 0.3951], ["Ga", 0.0, 0.0, 0.3951], ["Ga", 0.1667, 0.3333, 0.3951], ["Ga", 0.3333, 0.6667, 0.3951], ["Ga", 0.3333, 0.1667, 0.3951], ["Ga", 0.5, 0.5, 0.3951], ["Ga", 0.6667, 0.8333, 0.3951], ["Ga", 0.5, 0.0, 0.3951], ["Ga", 0.6667, 0.3333, 0.3951], ["Ga", 0.8333, 0.6667, 0.3951], ["Ga", 0.8333, 0.1667, 0.3951], ["N", 0.1667, 0.6667, 0.3808], ["N", 0.3333, 1.0, 0.3808], ["N", 0.1667, 0.1667, 0.3808], ["N", 0.3333, 0.5, 0.3808], ["N", 0.5, 0.8333, 0.3808], ["N", 0.5, 0.3333, 0.3808], ["N", 0.6667, 0.6667, 0.3808], ["N", 0.8333, 1.0, 0.3808], ["N", 0.6667, 0.1667, 0.3808], ["N", 0.8333, 0.5, 0.3808], ["N", 0.0, 0.8333, 0.3808], ["N", 1.0, 0.3333, 0.3808], ["H", 0.3333, 1.0, 0.358], ["H", 0.1667, 0.1667, 0.358], ["H", 0.3333, 0.5, 0.358], ["H", 0.5, 0.8333, 0.358], ["H", 0.6667, 0.6667, 0.358], ["H", 0.6667, 0.1667, 0.358], ["H", 0.8333, 0.5, 0.358], ["H", 0.0, 0.8333, 0.358], ["H", 1.0, 0.3333, 0.358], ["Ga", 0.0087, 0.5086, 0.002], ["Ga", 0.1686, 0.8421, 0.9978], ["Ga", 0.0065, 0.0122, 0.9982], ["Ga", 0.1708, 0.345, 0.9984], ["Ga", 0.339, 0.6753, 0.0], ["Ga", 0.3399, 0.1735, 1.0], ["Ga", 0.502, 0.5051, 1.0], ["Ga", 0.6697, 0.8368, 0.9994], ["Ga", 0.5, 0.0038, 0.0021], ["Ga", 0.6684, 0.3373, 0.0005], ["Ga", 0.8334, 0.6703, 0.0002], ["Ga", 0.8335, 0.1723, 0.9999], ["N", 0.174, 0.6791, 0.0144], ["N", 0.3334, 0.0044, 0.0148], ["N", 0.1733, 0.1774, 0.0132], ["N", 0.336, 0.5073, 0.014], ["N", 0.5054, 0.8392, 0.0146], ["N", 0.5037, 0.3395, 0.0145], ["N", 0.6685, 0.6716, 0.0149], ["N", 0.837, 0.0048, 0.0131], ["N", 0.6678, 0.1709, 0.0149], ["N", 0.837, 0.5041, 0.0142], ["N", 0.0011, 0.841, 0.0128], ["N", 0.0024, 0.3383, 0.0147], ["Ga", 0.1684, 0.6694, 0.0579], ["Ga", 0.3326, 0.0001, 0.058], ["Ga", 0.1677, 0.1684, 0.0573], ["Ga", 0.3333, 0.5006, 0.0577], ["Ga", 0.5009, 0.8337, 0.0581], ["Ga", 0.5003, 0.3341, 0.058], ["Ga", 0.6668, 0.6674, 0.058], ["Ga", 0.8339, 0.0002, 0.0573], ["Ga", 0.6672, 0.1674, 0.0582], ["Ga", 0.8336, 0.5004, 0.058], ["Ga", 0.0004, 0.8347, 0.0571], ["Ga", 0.0005, 0.3336, 0.058], ["N", 0.0, 0.5, 0.0724], ["N", 0.1667, 0.8333, 0.0724], ["N", 0.0, 0.0, 0.0724], ["N", 0.1667, 0.3333, 0.0724], ["N", 0.3333, 0.6667, 0.0724], ["N", 0.3333, 0.1667, 0.0724], ["N", 0.5, 0.5, 0.0724], ["N", 0.6667, 0.8333, 0.0724], ["N", 0.5, 0.0, 0.0724], ["N", 0.6667, 0.3333, 0.0724], ["N", 0.8333, 0.6667, 0.0724], ["N", 0.8333, 0.1667, 0.0724], ["Ga", 0.0, 0.5, 0.1162], ["Ga", 0.1667, 0.8333, 0.1162], ["Ga", 0.0, 0.0, 0.1162], ["Ga", 0.1667, 0.3333, 0.1162], ["Ga", 0.3333, 0.6667, 0.1162], ["Ga", 0.3333, 0.1667, 0.1162], ["Ga", 0.5, 0.5, 0.1162], ["Ga", 0.6667, 0.8333, 0.1162], ["Ga", 0.5, 0.0, 0.1162], ["Ga", 0.6667, 0.3333, 0.1162], ["Ga", 0.8333, 0.6667, 0.1162], ["Ga", 0.8333, 0.1667, 0.1162], ["N", 0.1667, 0.6667, 0.1305], ["N", 0.3333, 1.0, 0.1305], ["N", 0.1667, 0.1667, 0.1305], ["N", 0.3333, 0.5, 0.1305], ["N", 0.5, 0.8333, 0.1305], ["N", 0.5, 0.3333, 0.1305], ["N", 0.6667, 0.6667, 0.1305], ["N", 0.8333, 1.0, 0.1305], ["N", 0.6667, 0.1667, 0.1305], ["N", 0.8333, 0.5, 0.1305], ["N", 0.0, 0.8333, 0.1305], ["N", 1.0, 0.3333, 0.1305], ["Ga", 0.1667, 0.6667, 0.1742], ["Ga", 0.3333, 1.0, 0.1742], ["Ga", 0.1667, 0.1667, 0.1742], ["Ga", 0.3333, 0.5, 0.1742], ["Ga", 0.5, 0.8333, 0.1742], ["Ga", 0.5, 0.3333, 0.1742], ["Ga", 0.6667, 0.6667, 0.1742], ["Ga", 0.8333, 1.0, 0.1742], ["Ga", 0.6667, 0.1667, 0.1742], ["Ga", 0.8333, 0.5, 0.1742], ["Ga", 0.0, 0.8333, 0.1742], ["Ga", 1.0, 0.3333, 0.1742], ["N", 0.0, 0.5, 0.1886], ["N", 0.1667, 0.8333, 0.1886], ["N", 0.0, 0.0, 0.1886], ["N", 0.1667, 0.3333, 0.1886], ["N", 0.3333, 0.6667, 0.1886], ["N", 0.3333, 0.1667, 0.1886], ["N", 0.5, 0.5, 0.1886], ["N", 0.6667, 0.8333, 0.1886], ["N", 0.5, 0.0, 0.1886], ["N", 0.6667, 0.3333, 0.1886], ["N", 0.8333, 0.6667, 0.1886], ["N", 0.8333, 0.1667, 0.1886], ["Ga", 0.0, 0.5, 0.2323], ["Ga", 0.1667, 0.8333, 0.2323], ["Ga", 0.0, 0.0, 0.2323], ["Ga", 0.1667, 0.3333, 0.2323], ["Ga", 0.3333, 0.6667, 0.2323], ["Ga", 0.3333, 0.1667, 0.2323], ["Ga", 0.5, 0.5, 0.2323], ["Ga", 0.6667, 0.8333, 0.2323], ["Ga", 0.5, 0.0, 0.2323], ["Ga", 0.6667, 0.3333, 0.2323], ["Ga", 0.8333, 0.6667, 0.2323], ["Ga", 0.8333, 0.1667, 0.2323], ["N", 0.1667, 0.6667, 0.2466], ["N", 0.3333, 1.0, 0.2466], ["N", 0.1667, 0.1667, 0.2466], ["N", 0.3333, 0.5, 0.2466], ["N", 0.5, 0.8333, 0.2466], ["N", 0.5, 0.3333, 0.2466], ["N", 0.6667, 0.6667, 0.2466], ["N", 0.8333, 1.0, 0.2466], ["N", 0.6667, 0.1667, 0.2466], ["N", 0.8333, 0.5, 0.2466], ["N", 0.0, 0.8333, 0.2466], ["N", 1.0, 0.3333, 0.2466], ["H", 0.3333, 1.0, 0.2695], ["H", 0.1667, 0.1667, 0.2695], ["H", 0.3333, 0.5, 0.2695], ["H", 0.5, 0.8333, 0.2695], ["H", 0.6667, 0.6667, 0.2695], ["H", 0.6667, 0.1667, 0.2695], ["H", 0.8333, 0.5, 0.2695], ["H", 0.0, 0.8333, 0.2695], ["H", 1.0, 0.3333, 0.2695], ["O", 0.7057, 0.3232, 0.8987], ["Hf", 0.9744, 0.7046, 0.759], ["Hf", 0.9947, 0.0031, 0.7556], ["O", 0.1169, 0.2055, 0.8982], ["Hf", 0.2183, 0.2507, 0.818], ["O", 0.6397, 0.5675, 0.7793], ["O", 0.1543, 0.0824, 0.8473], ["O", 0.9633, 0.8412, 0.7259], ["O", 0.9314, 0.8238, 0.7859], ["O", 0.8908, 0.8259, 0.8512], ["O", 0.594, 0.0479, 0.9101], ["O", 0.7907, 0.9746, 0.8346], ["O", 0.8436, 0.289, 0.8393], ["O", 0.0285, 0.9249, 0.9005], ["O", 0.3244, 0.1435, 0.6712], ["Hf", 0.2734, 0.7237, 0.8619], ["O", 0.486, 0.9708, 0.6661], ["O", 0.3147, 0.7551, 0.7202], ["Hf", 0.1848, 0.0292, 0.933], ["O", 0.1856, 0.8438, 0.8612], ["O", 0.0732, 0.4102, 0.7146], ["O", 0.5432, 0.4893, 0.8985], ["O", 0.7489, 0.6053, 0.7196], ["Hf", 0.5111, 0.8563, 0.9312], ["Hf", 0.83, 0.5192, 0.6884], ["O", 0.4687, 0.2572, 0.7185], ["O", 0.4437, 0.4644, 0.7328], ["Y", 0.1586, 0.9576, 0.6988], ["Hf", 0.1226, 0.3682, 0.8741], ["Hf", 0.683, 0.4708, 0.8724], ["O", 0.8578, 0.1929, 0.7393], ["O", 0.0727, 0.164, 0.7854], ["Hf", 0.4657, 0.5973, 0.7672], ["O", 0.0596, 0.6397, 0.9041], ["O", 0.1202, 0.5338, 0.8454], ["Y", 0.8559, 0.4942, 0.9345], ["O", 0.044, 0.0672, 0.9567], ["Hf", 0.8893, 0.1593, 0.8062], ["O", 0.3592, 0.1656, 0.9586], ["Hf", 0.6853, 0.9896, 0.7513], ["O", 0.3365, 0.7853, 0.9058], ["Hf", 0.4683, 0.5845, 0.8714], ["O", 0.3588, 0.0989, 0.9037], ["O", 0.8381, 0.1754, 0.9592], ["O", 0.8231, 0.6756, 0.6666], ["Hf", 0.9567, 0.4896, 0.8177], ["O", 0.0346, 0.5442, 0.9614], ["Hf", 0.9858, 0.1936, 0.7003], ["O", 0.5065, 0.5135, 0.9594], ["Hf", 0.4929, 0.8274, 0.6946], ["O", 0.8075, 0.6456, 0.9595], ["O", 0.1574, 0.7935, 0.6713], ["Hf", 0.7689, 0.7864, 0.814], ["O", 0.5561, 0.045, 0.8502], ["O", 0.6226, 0.585, 0.8411], ["O", 0.5887, 0.0136, 0.7166], ["O", 0.6952, 0.0918, 0.7923], ["Hf", 0.5317, 0.3876, 0.8092], ["O", 0.7476, 0.3589, 0.721], ["O", 0.9881, 0.5123, 0.6658], ["O", 0.8551, 0.9894, 0.7213], ["Hf", 0.7861, 0.7967, 0.6994], ["Hf", 0.6162, 0.4237, 0.7441], ["O", 0.6663, 0.3264, 0.9588], ["Hf", 0.9261, 0.3929, 0.7462], ["O", 0.8497, 0.4992, 0.773], ["O", 0.6858, 0.3579, 0.6646], ["O", 0.8714, 0.5665, 0.8479], ["O", 0.9778, 0.9658, 0.6724], ["Hf", 0.5233, 0.1629, 0.9339], ["O", 0.0212, 0.3876, 0.9104], ["Y", 0.5715, 0.1717, 0.6924], ["O", 0.5853, 0.7605, 0.7984], ["Hf", 0.1838, 0.5893, 0.9295], ["O", 0.4609, 0.7444, 0.8501], ["O", 0.6498, 0.8146, 0.6696], ["O", 0.1624, 0.2974, 0.6719], ["O", 0.5816, 0.3019, 0.778], ["Y", 0.3538, 0.0737, 0.8529], ["Hf", 0.9901, 0.7479, 0.8784], ["O", 0.331, 0.6591, 0.6681], ["O", 0.156, 0.3723, 0.9577], ["O", 0.6525, 0.8178, 0.9576], ["Hf", 0.0005, 0.2145, 0.9353], ["O", 0.0867, 0.6647, 0.7909], ["Hf", 0.2847, 0.7812, 0.7715], ["O", 0.9978, 0.5957, 0.7218], ["O", 0.3759, 0.4267, 0.7952], ["O", 0.2806, 0.5489, 0.892], ["O", 0.9788, 0.3592, 0.7878], ["O", 0.3057, 0.3997, 0.8525], ["Hf", 0.5452, 0.9124, 0.8169], ["O", 0.1381, 0.1449, 0.7221], ["O", 0.4951, 0.0015, 0.9606], ["O", 0.4649, 0.4532, 0.6686], ["Hf", 0.7227, 0.1673, 0.8755], ["O", 0.0348, 0.2212, 0.8408], ["O", 0.2953, 0.6087, 0.7689], ["Hf", 0.1612, 0.6137, 0.694], ["O", 0.3486, 0.6977, 0.9584], ["O", 0.4906, 0.9005, 0.7709], ["Hf", 0.3432, 0.3211, 0.6981], ["O", 0.8579, 0.1105, 0.8911], ["O", 0.5606, 0.3067, 0.8479], ["Hf", 0.65, 0.6458, 0.9345], ["O", 0.3564, 0.1917, 0.812], ["O", 0.5691, 0.7362, 0.9046], ["O", 0.6022, 0.7783, 0.729], ["O", 0.1777, 0.8659, 0.7496], ["O", 0.3372, 0.8395, 0.8176], ["O", 0.8265, 0.969, 0.7787], ["Hf", 0.9733, 0.0307, 0.8684], ["O", 0.8068, 0.6265, 0.9032], ["O", 0.1632, 0.8765, 0.9571], ["O", 0.8492, 0.1718, 0.6701]]}, "definitions": "The barrier for holes is the channel's valence edge less the insulator's, and that for electrons is the insulator's conduction edge less the channel's. By our own rule, the glass's valence edge passes over one filled level for every 20 anions, which in oxides usually puts it 0.2 to 0.7 eV under the highest, and with nitrogen can put it further. Its conduction edge passes over up to as many empty levels that are spread over fewer than ten atoms.", "notes_on_the_results": {"known_limit": "Against 12 measured cases on GaN and SiC, ten of this method's conduction edges were within about 0.8 eV, as often high as low. MgO's was about 3 eV too low, and that of an oxide of Al and Ti 1.5 eV too high. So a change in the barrier for electrons between insulators was no better than predicting none. "}, "run_times": ["r²SCAN and HSE06 on the channel's crystal (4 atoms): 11 s on 16 vCPUs (Intel Xeon).", "melt, quench and vibrations of the glass with PET-MAD, 6 runs (106 atoms): 2,317 to 2,906 s each on 4 vCPUs (AMD EPYC).", "r²SCAN relaxation of the glass in the DFT code, 6 runs (106 atoms): 122 to 735 s each on 16 vCPUs (AMD EPYC, Intel Xeon).", "levels of the glass in the DFT code, once with HSE06 and twice with dielectric-dependent PBE0, 6 runs (106 atoms): 489 to 1,132 s each on 16 vCPUs (AMD EPYC, Intel Xeon).", "melt and quench of the insulator on the channel with PET-MAD, 10 runs (283 atoms): 680 to 2,618 s each on 16 vCPUs (AMD EPYC, Intel Xeon).", "r²SCAN relaxation of the stack in the DFT code, 10 runs (373 atoms): 371 to 1,405 s each on 16 vCPUs (AMD EPYC, Intel Xeon)."]}